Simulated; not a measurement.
{"formula": "RbMnSb", "space_group": "P4/nmm", "property": "lattice thermal conductivity", "of": {"temperature_K": 300}, "method": {"name": "the phonons' Boltzmann equation with three-phonon, four-phonon and isotope scattering but none by spins, and wave-like tunnelling between branches, on forces from r²SCAN+rVV10", "program": "The DFT code, phono3py 4.13 and FourPhonon 1.3, with our own scripts for the force constants", "known_error": "In our test of r²SCAN near 300 K on 44 crystals that are bonded in three dimensions, it lay typically 13% above single crystals' measured values and 50% above polycrystals', and one in ten was off by a factor of 2. None of those was a metal or a magnet, or held hydrogen."}, "notes": ["The conductivity is a mean over directions, for the perfect lattice as it is at 0 K, whether or not that survives to this temperature.", "The force constants were fitted to the forces in 54 randomly displaced supercells, with Born charges found by perturbation theory with PBEsol+U, on the crystal as relaxed in that, with a U of 3.9 eV on Mn.", "The forces are those of the antiferromagnetic state that was calculated, at 0 K. Heat that the spins carry is left out, and so is their scattering of phonons. That scattering would lower the lattice's part, above all where the spins are disordered. In our test at 300 K, MnF₂, MnO and MnTe, and NiO and Fe₂O₃ with a U, came out at 0.7 to 1.4 times their measured conductivities, but Cr₂O₃ at 3.4 times.", "The strongest bonds set the cubic forces' share, which says little of a loosely held atom.", "The carriers' medians are weighted by the heat that each mode carries, and that of the free path needn't be the product of the other two. These medians follow whichever modes still carry the heat, so more scattering can raise them.", "The carriers' speed along a direction is only its part that way, and the figures that name no direction are of the mean.", "Branches are counted from the lowest at each wavevector.", "The phonons' mesh has 2,025 wavevectors, and a listed mode's share of the heat is that of all its equivalent wavevectors together. The modes nearest Γ also stand for the longer waves that the mesh misses, so their shares, and those of the lowest frequencies, depend on the mesh.", "Tunnelling between branches is in the conductivity, and is left out of the shares of the heat and of the medians.", "The grains' walls are taken to scatter every phonon. The values by axis within one grain include tunnelling.", "The heat capacity and the diffusivity too are the vibrations' alone.", "Wavevectors q are in the reciprocal axes of the conventional cell.", "The values leave out spin–orbit coupling.", "The remaining notes are on the crystal's structure and ground state.", "Without a U, the gap in r²SCAN+rVV10 of a compound with moments on an open d shell can be several times too narrow.", "With spin–orbit coupling a gap in r²SCAN+rVV10 is usually too narrow, so it needn't be nearer the real one than the gap without.", "r²SCAN+rVV10 can choose the wrong magnetic order, or give one to a crystal that really has none."], "caution": "Some of these results are doubtful; see the notes after them.", "structure": {"origin_choice": 2, "cell": {"a": 4.694, "c": 8.447}, "sites": [["Rb", "2c", 0.25, 0.25, 0.3524], ["Mn", "2a", 0.75, 0.25, 0], ["Sb", "2c", 0.25, 0.25, 0.8187]], "relaxed_in": "r²SCAN+rVV10", "starting_structure": "a measured one from the Crystallography Open Database"}, "values": {"conductivity_W_per_m_K": 3.4, "conductivity_by_axis_W_per_m_K": {"a": 4.4, "b": 4.4, "c": 1.4}, "isotopically_pure_conductivity_W_per_m_K": 3.4, "conductivity_in_100_nm_grains_W_per_m_K": 2.4, "conductivity_by_axis_within_one_100_nm_grain_W_per_m_K": {"a": 3.2, "b": 3.2, "c": 0.93}, "frequency_below_which_heat_is_carried_in_100_nm_grains_cm-1": {"50%": 50, "90%": 91}, "percent_of_heat_by_the_lowest_three_branches_in_100_nm_grains": 69, "lattice_thermal_diffusivity_mm2_per_s": 2.6, "isochoric_heat_capacity_MJ_per_m3_K": 1.3, "heat_carriers": {"median_free_path_nm": 27, "median_speed_km_per_s": 1.6, "median_lifetime_ps": 16, "percent_of_heat_capacity_that_carries_half_the_heat": 3.2}, "heat_carriers_along_the_best_direction": {"median_speed_km_per_s": 1.3, "median_lifetime_ps": 16, "percent_of_heat_capacity_that_carries_half_the_heat": 2.2}, "heat_carriers_along_the_worst_direction": {"median_speed_km_per_s": 0.8, "median_lifetime_ps": 18, "percent_of_heat_capacity_that_carries_half_the_heat": 0.88}, "frequency_below_which_heat_is_carried_cm-1": {"50%": 43, "90%": 86}, "percent_of_heat_by_frequency_cm-1": {"0 to 10": 4, "10 to 20": 16, "20 to 30": 11, "30 to 40": 14, "40 to 50": 14, "50 to 60": 12, "60 to 70": 7, "70 to 80": 8, "80 to 90": 6, "90 to 100": 3, "over 100": 4}, "percent_of_heat_by_branch": {"1": 28, "2": 23, "3": 25, "4": 2, "5": 4, "6": 5, "7 to 18": 13}, "modes_that_carry_the_most_heat": [{"branch": 3, "at": "q = (1/15, 0, 1/9)", "equivalent_wavevectors": 8, "frequency_cm-1": 19, "speed_km_per_s": 3.1, "lifetime_ps": 64, "percent_of_heat": 2.5}, {"branch": 3, "at": "q = (1/15, 0, 0)", "equivalent_wavevectors": 4, "frequency_cm-1": 17, "speed_km_per_s": 3.5, "lifetime_ps": 76, "percent_of_heat": 2.3}, {"branch": 1, "at": "q = (1/15, 0, 0)", "equivalent_wavevectors": 4, "frequency_cm-1": 7, "speed_km_per_s": 1.5, "lifetime_ps": 340, "percent_of_heat": 1.9}, {"branch": 1, "at": "q = (1/15, 0, 1/9)", "equivalent_wavevectors": 8, "frequency_cm-1": 11, "speed_km_per_s": 1.8, "lifetime_ps": 92, "percent_of_heat": 1.2}, {"branch": 2, "at": "q = (1/15, 0, 1/9)", "equivalent_wavevectors": 8, "frequency_cm-1": 12, "speed_km_per_s": 2.0, "lifetime_ps": 63, "percent_of_heat": 1.1}, {"branch": 2, "at": "q = (1/15, 1/15, 2/9)", "equivalent_wavevectors": 8, "frequency_cm-1": 20, "speed_km_per_s": 2.0, "lifetime_ps": 75, "percent_of_heat": 1.0}, {"branch": 2, "at": "q = (1/15, 1/15, 1/9)", "equivalent_wavevectors": 8, "frequency_cm-1": 17, "speed_km_per_s": 2.2, "lifetime_ps": 52, "percent_of_heat": 0.9}, {"branch": 3, "at": "q = (2/15, 1/15, 1/9)", "equivalent_wavevectors": 16, "frequency_cm-1": 36, "speed_km_per_s": 3.0, "lifetime_ps": 17, "percent_of_heat": 0.9}], "heat_capacity_weighted_anharmonic_linewidth_percent_of_frequency": 1.3, "cubic_forces_at_classical_thermal_displacements_percent_of_harmonic": 24, "four_phonon_percent_of_heat_carrying_phonons_scattering": 10, "tunnelling_percent_of_conductivity": 2}, "ground_state": {"method": "r²SCAN+rVV10", "program": "dft", "energy_above_hull_meV_per_atom": 0, "magnetic_order": "antiferromagnetic"}, "notes_on_the_results": {"notes": ["The conductivity would be 13% higher without four-phonon scattering, and 3% lower in the relaxation-time approximation.", "Our own correction for the longest sound waves, which phono3py's mesh samples poorly, gives 6% of the conductivity.", "By the fitted force constants, the lowest optical mode at Γ is 63 cm⁻¹, moving the atoms mostly perpendicular to c, with 50% of its kinetic energy on Rb and 40% on Sb; and the lowest mode of the waves that double the cell, at Z, is 18 cm⁻¹, moving the atoms mostly perpendicular to c, with 50% of its kinetic energy on Sb, 26% on Rb and 23% on Mn. Under 40 cm⁻¹ the fit can be off by tens of cm⁻¹, and can hide a weak instability. A mode can be low because its atoms are heavy, so these shares needn't show which atom is held most loosely.", "A separate calculation of its harmonic spectrum, by frozen waves, found no imaginary mode at its own wavevectors."]}, "run_times": {"this_property": ["Drawing of randomly displaced supercells: 1 s on 4 vCPUs (AMD EPYC).", "r²SCAN+rVV10 single point, 58 runs (spin-polarised): from 9 s (36 atoms, 6 k-points) to 3.0 min (60 atoms, 18 k-points) on 16 vCPUs, summing to 32 min.", "PBEsol+U single point, 2 runs (12 atoms, spin-polarised): 10 s (32 k-points) and 22 s (128 k-points) on 4 vCPUs (Intel Xeon).", "PBEsol+U relaxation (12 atoms, 32 k-points, spin-polarised, 5 steps): 20 s on 4 vCPUs (Intel Xeon).", "PBEsol+U single point with band energies (12 atoms, 128 k-points, bands at 26 k-points, spin-polarised): 9 s on 16 vCPUs (Intel Xeon).", "PBEsol+U single point with band energies (12 atoms, 128 k-points, bands at 3 k-points, spin-polarised): 17 s on 4 vCPUs (Intel Xeon).", "PBEsol+U DFPT permittivity and Born charges with their ground state (12 atoms, 64 k-points, 300-point k-mesh for the density and further k-points of its own for the field's response, spin-polarised): 2.1 min on 32 vCPUs (Intel Xeon).", "phono3py and FourPhonon, phonon Boltzmann transport with three-phonon scattering and randomly sampled four-phonon processes, after a fit of force constants to given forces (6 atoms, 2,025 three-phonon q-points): 5.9 min on 16 vCPUs (AMD EPYC).", "Together these used 11 vCPU-hours."]}}